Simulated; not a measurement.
{"formula": "SrZn2Ga2", "space_group": "I4/mmm", "property": "plasma frequency and Fermi velocity", "method": {"name": "r²SCAN", "program": "The DFT code and BoltzTraP2 26.3.1", "known_error": "In our tests on 28 metals, its plasma frequencies missed the measured ones by 13% in the median and were mostly too high, most of all in the magnets Fe and FeSn, at 1.7 and 2.6 times the measured."}, "notes": ["BoltzTraP2 interpolated the bands from 444 irreducible k-points. The sums over the Fermi surface are at 300 K, without spin–orbit coupling. The plasma frequency is Drude's, unscreened. All electrons are taken to have one mean free path λ, which isn't calculated. Correlations that make electrons heavier are left out."], "values": {"plasma_frequency_eV": 6.56, "rms_fermi_velocity_1e5_m_per_s": 9.6, "resistivity_times_mean_free_path_1e-16_ohm_m2": 11.4, "lowest_plasma_frequency_eV": 5.61, "highest_plasma_frequency_eV": 6.99, "resistivity_times_mean_free_path_along_best_axis_1e-16_ohm_m2": 10.1, "resistivity_times_mean_free_path_along_worst_axis_1e-16_ohm_m2": 15.1}, "structure": {"cell": {"a": 4.281, "c": 11.012}, "sites": [["Sr", "2a", 0, 0, 0], ["Zn", "4e", 0, 0, 0.3853], ["Ga", "4d", 0, 0.5, 0.25]], "relaxed_in": "r²SCAN", "starting_structure": "a calculated one from the Open Quantum Materials Database"}, "ground_state": {"method": "r²SCAN", "program": "dft", "energy_above_hull_meV_per_atom": 38, "magnetic_order": "none"}, "notes_on_the_results": {"notes": ["The plasma frequency is 6.99 eV in the ab plane and 5.61 along c, with a root mean square of 6.56.", "The resistivity times λ is 10.1 × 10⁻¹⁶ Ω m² in the ab plane and 15.1 along c, with a harmonic mean of 11.4.", "The remaining notes are on the crystal's structure and ground state.", "The crystal lies 38 meV per atom above another structure of this formula, one built by analogy with a form of SrCd₂Ga₂, in space group I4/mmm too but with its atoms arranged differently."]}, "run_times": {"this_property": ["r²SCAN single point with band energies, 4 runs (5 atoms, 512 k-points): from 6 s (bands at 89 k-points) to 16 s (bands at 320 k-points) on 4 vCPUs (AMD EPYC), summing to 44 s.", "r²SCAN single point with band energies (5 atoms, 512 k-points, bands at 444 k-points): 9 s on 16 vCPUs (Intel Xeon).", "BoltzTraP2, band interpolation and Boltzmann transport, 3 runs (5 atoms, 3 bands): from 6 s (89 irreducible k-points) to 8 s (444 irreducible k-points) on 4 vCPUs (AMD EPYC), summing to 21 s.", "Together these used 6.7 vCPU-minutes."]}}